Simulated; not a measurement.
{"formula": "Tc3NiP4", "space_group": "Pm", "property": "orbital make-up of the electronic states", "method": {"name": "r²SCAN, with Löwdin's projections of the states", "program": "our DFT code", "known_error": "In our tests on 61 crystals, our DFT code and VASP agreed within 0.05 eV on a centre and 1 point on a share nine times in ten, but another choice of orbitals often changes a share by 10 to 60% of itself, and typically moves a centre by 0.1 eV, or by 0.3 for an early metal's d and 0.7 for a metal's p."}, "notes": ["Our DFT code projects the states on free atoms' orbitals, made orthogonal by Löwdin's method, and our own script averages over energy, so counts and shares are approximate.", "A shell's centre is the mean energy of the middle 80% of its filled states, over all its element's atoms, and its marks are the means around their 10% and 90% points. Its count includes its share of the bonds, so a formally empty shell has one too.", "Energies are from the Fermi level, and states are counted down to −12 eV, or −17 for P 3p. A shell may have gaps between its marks, so its centre is a mean and needn't be a level. Weight in a distant band can pull a mark far out, and the centre too.", "Densities of states are of both spins, and are converged to about 5%, except beside narrow peaks and in dips. Those at the Fermi level are averaged over about 0.1 eV, so beside a steep edge they take in its tail.", "The rest of the states lies in shells that aren't named, such as most elements' outer s, or in no orbital, as between the atoms. Most metals' empty p shells aren't projected on, so their neighbours' counts and shares take in part of that weight."], "structure": {"cell": {"a": 5.55, "b": 3.114, "c": 6.125, "beta": 89.76}, "sites": [["Tc", "1a", 0, 0, 0], ["Tc", "1a", 0.4991, 0, 0.8831], ["Tc", "1b", 0.0057, 0.5, 0.3957], ["Ni", "1b", 0.5024, 0.5, 0.4702], ["P", "1a", 0.3148, 0, 0.2588], ["P", "1a", 0.8115, 0, 0.6304], ["P", "1b", 0.1994, 0.5, 0.7493], ["P", "1b", 0.6988, 0.5, 0.1225]], "relaxed_in": "r²SCAN", "starting_structure": "a calculated one, made by putting other elements into a structure from the Materials Project or the Crystallography Open Database and relaxing it with the learned potential PET-OMat"}, "values": {"filled_shells": {"Tc 4d": {"electrons_per_atom": 6.2, "centre_eV": -3.19, "lower_mark_eV": -6.7, "upper_mark_eV": -0.8}, "Ni 3d": {"electrons_per_atom": 8.8, "centre_eV": -2.69, "lower_mark_eV": -4.7, "upper_mark_eV": -1.2}, "P 3p": {"electrons_per_atom": 3.4, "centre_eV": -5.14, "lower_mark_eV": -7.9, "upper_mark_eV": -2.3}}, "states_at_the_fermi_level_per_eV_per_atom": 0.23, "mean_states_per_eV_per_atom_in_ranges_from_the_fermi_level": {"−1.5 to 0 eV": 0.63, "−0.3 to 0 eV": 0.29, "0 to 0.3 eV": 0.24, "0 to 1.5 eV": 0.46}, "shares_at_the_fermi_level_percent": {"Tc 4d": 71, "P 3p": 13, "Ni 3d": 9, "the rest": 8}, "states_at_the_fermi_level_per_eV_per_atom_of_its_element": {"Tc 4d": 0.43, "Ni 3d": 0.16, "P 3p": 0.058}}, "ground_state": {"method": "r²SCAN", "program": "our DFT code", "energy_above_hull_meV_per_atom": 0, "magnetic_order": "none"}, "notes_on_the_results": {"notes": ["Within 1.5 eV of the Fermi level the density of states, per eV and atom and averaged over about 0.1 eV, is highest (0.98) at −1.00 eV. Within 1.5 eV of the Fermi level it is lowest (0.22) at +0.05 eV."]}, "run_times": {"this_property": ["Our DFT code, r²SCAN single point with density of states (8 atoms, 462 k-points, 2,772-point k-mesh for the density of states): 75 s on 16 vCPUs (Intel Xeon)."]}}